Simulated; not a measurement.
{"formula": "SrInF5", "space_group": "C2/c", "property": "Bader charges", "method": {"name": "r²SCAN, with Bader's analysis of the density", "program": "our DFT code", "known_error": "In our tests on over 100 crystals, our DFT code's and VASP's mean charges of an element differed by 0.01 e in the median, and by about 0.3 e at most, in perchlorates, where our DFT code's match a calculation with all the electrons."}, "notes": ["A Bader charge is not an oxidation state: in a salt it's usually smaller, and in an alloy it also counts how the atoms share the space.", "Our own script averages the atoms' charges, and gives any maximum of the density on a bond between two like atoms of a non-metal or metalloid to those atoms.", "The remaining notes are on the crystal's structure and ground state.", "The gap of a halide in r²SCAN is typically 25 to 35% too narrow, by our tests."], "values": {"mean_charges_e": {"Sr": 1.75, "In": 2.21, "F": -0.79}, "mean_basin_volumes_Å3": {"Sr": 17.3, "In": 11.3, "F": 17.8}}, "structure": {"cell": {"a": 9.679, "b": 6.948, "c": 8.185, "beta": 115.09}, "sites": [["Sr", "4e", 0, 0.4575, 0.25], ["In", "4a", 0, 0, 0], ["F", "4e", 0, 0.0839, 0.25], ["F", "8f", 0.0089, 0.2977, 0.9716], ["F", "8f", 0.2307, 0.0175, 0.6183]], "relaxed_in": "r²SCAN", "starting_structure": "a calculated one from the Alexandria database"}, "ground_state": {"method": "r²SCAN", "program": "our DFT code", "energy_above_hull_meV_per_atom": 47, "magnetic_order": "none"}, "notes_on_the_results": {"notes": ["The basins leave out 6% of the cell, where the density is under 0.001 electrons per bohr³."]}, "run_times": {"this_property": ["Our DFT code, r²SCAN single point with Bader charges (14 atoms, 168 k-points): 9 s on 16 vCPUs (AMD EPYC)."]}}